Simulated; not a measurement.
{"molecule": "VCl3(NMe2)", "what": "How trichloro(dimethylamido)vanadium ionises, takes up an electron and breaks into ions, in the gas", "formula": "C2H6Cl3NV", "ligands": {"NMe2": "dimethylamido"}, "about": "Each species is calculated as one molecule in vacuum, in its lowest form found. Molecules are chosen to fill series, and some have never been made.", "series": ["The ions of MCl3(NMe2), in the gas", "The ions of VCl3X, in the gas", "The ions of VCl₄₋ₙ(NMe2)ₙ, in the gas", "Ions by the loss of Cl from MCl3(NMe2), in the gas", "Ions by the loss of Cl from VCl3X, in the gas", "Ions by the loss of NMe2 from MCl3(NMe2), in the gas", "Ions by the loss of X from VCl3X, in the gas"], "method": {"program": "PySCF 2.15.1, with density fitting. Our own code converges most of its orbitals, by direct minimisation, moves the atoms, and does some of its sums in a faster order.", "structures": "Relaxed in ωB97X-D3(BJ) and def2-TZVP (def2-SVP on C and H past 12 atoms), with core potentials beyond Kr, and with diffuse s and p functions for an anion. Differences of its forces gave the harmonic vibrations. Hirshfeld's charges and spins rest on spherical, spin-restricted Hartree–Fock atoms in their ground configurations, with fractional fillings.", "search": "A neutral's shapes, conformers and spins were searched with the learned potential OrbMol-v2, and then with DFT. Each ion was relaxed in its likely spins, first in def2-SVP, from the neutral's structure, from forms that the potential proposed and, with up to 8 atoms, from stretched and bent ones. NMe2⁺ also started with a hydrogen moved on to the radical's N, O or S. An ion is given in the lowest form that any start reached, even if its bonds changed. Other isomers weren't searched for, and may lie lower.", "energies": "Differences of single points on those structures, with all electrons and scalar relativity (X2C), in x2c-TZVPPall with diffuse s, p and d functions (on H, x2c-TZVPall with a diffuse s). Each electronic state is the lowest found in ωB97X-D3(BJ), and the other methods start from it. Open shells are unrestricted, and so is a singlet where that was found to lower it. The main method is ωB97M-V, whose VV10 term is added after convergence, and B2GP-PLYP is a double hybrid. Each species has the spin that is lowest in ωB97M-V, unless all three other functionals put another lower. PBE0, and r²SCAN more so, tend to spread a hole or an extra electron too widely, which makes such ions too stable. An anion counts only if it holds its electron, in ωB97M-V and at its own structure, since the energy of one that doesn't depends on the basis.", "CCSD(T)": "On BHandHLYP's determinant of the same state, in x2c-QZVPPall with diffuse s to f functions (on H, x2c-TZVPPall with diffuse s and p). The empty orbitals are cut to the natural ones with fillings over about 10⁻⁴, and MP2 adds the rest. The valence is correlated, with the outer core of groups 1 to 12 and the filled d shell of groups 13 and 14. It isn't extrapolated to a complete basis.", "shared_terms": "Every method's value includes the same spin–orbit shift, from two-component X2C with Boettger's screening, in a split-valence basis, with 30% exact and 70% non-collinear Slater exchange, whose spin part is scaled where a transition metal's spin would otherwise change. In tests that scaling itself lowered a state by up to 0.14 eV (2% of an ionisation energy), and which states had it isn't recorded. The shift can also miss much of a degenerate level's lowering, which matters most in small radicals of heavy metals. Adiabatic values and thresholds are for 0 K, with the same unscaled zero-point energies. Vertical ones have none. An affinity is positive where the anion lies below the neutral.", "neutrals_whose_search_was_refined_in_PBE0-D3(BJ)_in_dft": ["VCl3(NMe2)", "VCl3", "NMe2"]}, "checks_against_measurements": ["On 24 measured vertical ionisation energies of transition metals' compounds (d⁰ and d¹⁰ halides and oxides, metallocenes and two carbonyls), ωB97M-V is off by a mean of 0.22 eV (2.3%), which passes the limit of 5% that was set beforehand, as do its trends. It had no case like this one, so this counts as unchecked.", "On 23 measured adiabatic ionisation energies of transition metals' compounds (small oxides, carbonyls, Cp compounds and three monofluorides), ωB97M-V is off by a mean of 0.22 eV (2.9%), which passes the limit of 5% that was set beforehand, as do its trends. It had no case like this one, so this counts as unchecked.", "On 36 measured adiabatic electron affinities of transition metals' compounds (mostly oxides and carbonyls, with only two halides), ωB97M-V is off by a mean of 0.20 eV (9.8%), which passes the limit of 12% that was set beforehand, as do its trends. It had no case like this one, so this counts as unchecked.", "On 14 measured vertical detachment energies (two thirds of them of metal halides' closed-shell anions), ωB97M-V is off by a mean of 0.13 eV (2.7%), but that is too few to judge. It gave no value for 1 more. Its mean signed error is -2.0%, and its largest is 0.22 eV. Its differences between related molecules are 17% off, and 5 of the 5 that are clearly not zero have the right sign. The other methods' mean errors are PBE0-D3(BJ) 11.1% on 14, r²SCAN-D4 15.0% on 14, B2GP-PLYP-D3(BJ) 5.4% on 14, CCSD(T) 1.2% on 14.", "On 16 measured thresholds of dissociative ionisation (of halomethanes, three hydrides and three carbonyls), ωB97M-V is off by a mean of 0.25 eV (2.1%), which passes the limit of 3% that was set beforehand, as do its trends. It had no case like this one, so this counts as unchecked.", "Vertical affinities and the other thresholds have no check of their own."], "check_of_the_search": "120 of these molecules, of up to 25 atoms, were drawn at random and calculated again from other starts, with twice the search. Of 63 main-group ones, 59 kept their ionisation energies and adiabatic affinity within 0.05 eV (about 0.5% of an ionisation energy), and in 1 a value changed by over 0.2 eV or only one search found the ion. Of 57 with a transition metal, 54 kept their ionisation energies and adiabatic affinity within 0.05 eV (about 0.5% of an ionisation energy), and in none a value changed by over 0.2 eV or only one search found the ion.", "check_in_a_second_code": "Psi4 1.11 repeated ωB97M-V's single points for 56 small molecules drawn at random, from its own first guess and with no search for the electronic state. Of 99 adiabatic ionisation energies and affinities, 88 agree within 0.02 eV (about 0.2% of an ionisation energy, or 1% of an affinity), and 9 differ by over 0.1 eV. In 8 of those Psi4's total energies are the higher, as they would be if it stopped in a higher state. The median difference is 0.3 meV. ", "doubts": ["Some of these results are doubtful; see the notes after them."], "ionisation": {"vertical_ionisation_energy": {"eV": {"ωB97M-V": 8.83, "PBE0-D3(BJ)": 8.58, "r²SCAN-D4": 8.04, "B2GP-PLYP-D3(BJ)": 8.17, "CCSD(T)": 8.46}, "agreement": "They agree on its sign, and span 0.79 eV (9% of ωB97M-V's).", "of_which_eV": {"spin–orbit": 0.0}}, "adiabatic_ionisation_energy": {"eV": {"ωB97M-V": 8.59, "PBE0-D3(BJ)": 8.38, "r²SCAN-D4": 7.94, "B2GP-PLYP-D3(BJ)": 6.67, "CCSD(T)": 7.95}, "agreement": "They agree on its sign, and span 1.92 eV (22% of ωB97M-V's).", "of_which_eV": {"zero-point": 0.02, "spin–orbit": 0.0}}, "the_ion's_relaxation_from_the_neutral's_structure_in_ωB97M-V_eV": -0.26, "the_orbital_that_is_emptied_in_ωB97M-V": {"percent_on": {"V 3d": 75, "Cl 3p": 20}, "rms_radius_Å": 1.3, "note": "One of the two states is a broken-symmetry singlet, which can make this orbital too local.", "without_that_electron_it_is_a": "singlet"}}, "attachment": {"vertical_electron_affinity": {"eV": {"ωB97M-V": 2.54, "PBE0-D3(BJ)": 2.3, "r²SCAN-D4": 1.93, "B2GP-PLYP-D3(BJ)": 2.87, "CCSD(T)": 2.26}, "agreement": "They agree on its sign, and span 0.94 eV (37% of ωB97M-V's).", "of_which_eV": {"spin–orbit": 0.0}}, "adiabatic_electron_affinity": {"eV": {"ωB97M-V": 3.11, "PBE0-D3(BJ)": 2.83, "r²SCAN-D4": 2.47, "B2GP-PLYP-D3(BJ)": 3.41, "CCSD(T)": 2.77}, "agreement": "They agree on its sign, and span 0.94 eV (30% of ωB97M-V's).", "of_which_eV": {"zero-point": 0.05, "spin–orbit": 0.0}}, "anion's_vertical_detachment_energy": {"eV": {"ωB97M-V": 3.52, "PBE0-D3(BJ)": 3.23, "r²SCAN-D4": 2.8, "B2GP-PLYP-D3(BJ)": 3.84, "CCSD(T)": 3.42}, "agreement": "They agree on its sign, and span 1.04 eV (30% of ωB97M-V's).", "of_which_eV": {"spin–orbit": 0.0}}, "the_ion's_relaxation_from_the_neutral's_structure_in_ωB97M-V_eV": -0.52, "the_extra_electron's_orbital_in_the_relaxed_anion_in_ωB97M-V": {"percent_on": {"V 3d": 58, "N 2p": 20, "Cl 3p": 15, "H 1s": 4}, "rms_radius_Å": 1.6, "without_that_electron_it_is_a": "doublet"}}, "breaking": {"a_threshold_is": "The least energy that an electron has to bring, for two parts at rest in their lowest forms. An ion can appear later than that, since no barrier or rate of breaking is calculated, and attachment happens only at the molecule's resonances, which aren't calculated either. A negative threshold means that the step gives out energy. To break a bond into neutrals or an ion pair, an electron usually has to excite the molecule first, which can take several eV more than the energy given. Only the breaks that are listed were calculated, and another, such as one within a ligand or the loss of H2 or HX, may need less.", "breaks": [{"parts": [{"species": "VCl2(NMe2)", "name": "dichloro(dimethylamido)vanadium", "spins": {"VCl2(NMe2)": "triplet", "VCl2(NMe2)⁺": "doublet", "VCl2(NMe2)⁻": "quartet"}, "in_ωB97M-V_eV": {"adiabatic ionisation energy": 8.09, "adiabatic electron affinity": 2.0}}, {"species": "Cl", "name": "chlorine atom", "spins": {"Cl": "doublet", "Cl⁺": "triplet", "Cl⁻": "singlet"}, "in_ωB97M-V_eV": {"adiabatic ionisation energy": 12.99, "adiabatic electron affinity": 3.59}}], "thresholds": [{"bond dissociation energy at 0 K": "VCl3(NMe2) → VCl2(NMe2) + Cl", "eV": {"ωB97M-V": 3.28, "PBE0-D3(BJ)": 3.42, "r²SCAN-D4": 3.81, "B2GP-PLYP-D3(BJ)": 2.89, "CCSD(T)": 3.54}, "agreement": "They agree on its sign, and span 0.92 eV (28% of ωB97M-V's).", "of_which_eV": {"zero-point": -0.06, "spin–orbit": -0.04}}, {"dissociative ionisation": "e⁻ + VCl3(NMe2) → VCl2(NMe2)⁺ + Cl + 2 e⁻", "eV": {"ωB97M-V": 11.37, "PBE0-D3(BJ)": 11.34, "r²SCAN-D4": 11.36, "B2GP-PLYP-D3(BJ)": 11.18, "CCSD(T)": 11.48}, "agreement": "They agree on its sign, and span 0.30 eV (3% of ωB97M-V's).", "of_which_eV": {"zero-point": -0.07, "spin–orbit": -0.04}, "dissociation_energy_of_VCl3(NMe2)⁺_into_these_in_ωB97M-V_eV": 2.78}, {"dissociative ionisation": "e⁻ + VCl3(NMe2) → VCl2(NMe2) + Cl⁺ + 2 e⁻", "eV": {"ωB97M-V": 16.27, "PBE0-D3(BJ)": 16.4, "r²SCAN-D4": 16.84, "B2GP-PLYP-D3(BJ)": 15.78, "CCSD(T)": 16.44}, "agreement": "They agree on its sign, and span 1.06 eV (7% of ωB97M-V's).", "of_which_eV": {"zero-point": -0.06, "spin–orbit": -0.01}, "dissociation_energy_of_VCl3(NMe2)⁺_into_these_in_ωB97M-V_eV": 7.68}, {"dissociative attachment": "e⁻ + VCl3(NMe2) → VCl2(NMe2)⁻ + Cl", "eV": {"ωB97M-V": 1.29, "PBE0-D3(BJ)": 1.59, "r²SCAN-D4": 2.18, "B2GP-PLYP-D3(BJ)": 1.08, "CCSD(T)": 1.78}, "agreement": "They agree on its sign, and span 1.10 eV (85% of ωB97M-V's).", "of_which_eV": {"zero-point": -0.12, "spin–orbit": -0.04}, "dissociation_energy_of_VCl3(NMe2)⁻_into_these_in_ωB97M-V_eV": 4.4}, {"dissociative attachment": "e⁻ + VCl3(NMe2) → VCl2(NMe2) + Cl⁻", "eV": {"ωB97M-V": -0.3, "PBE0-D3(BJ)": -0.1, "r²SCAN-D4": 0.24, "B2GP-PLYP-D3(BJ)": -0.61, "CCSD(T)": 0.01}, "agreement": "They disagree on its sign, and span 0.85 eV (283% of ωB97M-V's).", "of_which_eV": {"zero-point": -0.06, "spin–orbit": 0.0}, "dissociation_energy_of_VCl3(NMe2)⁻_into_these_in_ωB97M-V_eV": 2.81}, {"ion pair": "e⁻ + VCl3(NMe2) → VCl2(NMe2)⁺ + Cl⁻ + e⁻", "eV": {"ωB97M-V": 7.78, "PBE0-D3(BJ)": 7.82, "r²SCAN-D4": 7.79, "B2GP-PLYP-D3(BJ)": 7.67, "CCSD(T)": 7.96}, "agreement": "They agree on its sign, and span 0.29 eV (4% of ωB97M-V's).", "of_which_eV": {"zero-point": -0.07, "spin–orbit": 0.0}}]}, {"parts": [{"species": "VCl3", "name": "vanadium trichloride", "spins": {"VCl3": "triplet"}, "notes": ["Its ions weren't calculated here."]}, {"species": "NMe2", "name": "dimethylaminyl radical", "spins": {"NMe2": "doublet", "NMe2⁺": "singlet", "NMe2⁻": "singlet"}, "in_ωB97M-V_eV": {"adiabatic ionisation energy, to NMe2⁺ (rearranged)": 5.76, "adiabatic electron affinity": 0.47}, "notes": ["NMe2⁺ has 1 stretched or broken C–H bond (1.97 Å) and 1 new N–H contact at a bonding distance (1.02 Å).", "In the search's def2-SVP, the lowest form with the neutral's bonds is a triplet 3.2 eV higher, which may not be a minimum."]}], "thresholds": [{"bond dissociation energy at 0 K": "VCl3(NMe2) → VCl3 + NMe2", "eV": {"ωB97M-V": 2.54, "PBE0-D3(BJ)": 2.66, "r²SCAN-D4": 2.94, "B2GP-PLYP-D3(BJ)": 2.28, "CCSD(T)": 3.03}, "agreement": "They agree on its sign, and span 0.75 eV (30% of ωB97M-V's).", "of_which_eV": {"zero-point": -0.15, "spin–orbit": 0.0}}, {"dissociative ionisation": "e⁻ + VCl3(NMe2) → VCl3 + NMe2⁺ (rearranged) + 2 e⁻", "eV": {"ωB97M-V": 8.3, "PBE0-D3(BJ)": 8.55, "r²SCAN-D4": 8.93, "B2GP-PLYP-D3(BJ)": 8.01, "CCSD(T)": 8.77}, "agreement": "They agree on its sign, and span 0.92 eV (11% of ωB97M-V's).", "of_which_eV": {"zero-point": 0.0, "spin–orbit": 0.0}, "dissociation_energy_of_VCl3(NMe2)⁺_into_these_in_ωB97M-V_eV": -0.29}, {"dissociative attachment": "e⁻ + VCl3(NMe2) → VCl3 + NMe2⁻", "eV": {"ωB97M-V": 2.08, "PBE0-D3(BJ)": 2.27, "r²SCAN-D4": 2.54, "B2GP-PLYP-D3(BJ)": 1.82, "CCSD(T)": 2.52}, "agreement": "They agree on its sign, and span 0.72 eV (35% of ωB97M-V's).", "of_which_eV": {"zero-point": -0.22, "spin–orbit": 0.0}, "dissociation_energy_of_VCl3(NMe2)⁻_into_these_in_ωB97M-V_eV": 5.19}]}], "notes": ["Some or all of the channels that give an ion of VCl3 are missing here, and they may need much less than those given.", "In ωB97M-V the form found of VCl3(NMe2)⁺ lies 0.29 eV above VCl3 and NMe2⁺ (rearranged), so it's at best metastable, and a loose complex of those would be lower."]}, "structures": [{"species": "VCl3(NMe2)", "spin": "doublet", "⟨S²⟩_in_ωB97M-V": 0.8, "in_ωB97X-D3(BJ)": {"parts": [{"part": "V", "count": 1, "Hirshfeld_charge_e": 0.35, "Hirshfeld_spin": 1.06}, {"part": "Cl", "count": 1, "distances_Å": {"V–Cl": 2.155}, "Hirshfeld_charge_e": -0.15, "Hirshfeld_spin": 0.03}, {"part": "Cl", "count": 2, "distances_Å": {"V–Cl": 2.166}, "Hirshfeld_charge_e": -0.17, "Hirshfeld_spin": 0.02}, {"part": "NMe2", "count": 1, "distances_Å": {"V–N": 1.771}, "Hirshfeld_charge_e": 0.14, "Hirshfeld_spin": -0.13}], "angles_degrees": {"Cl–V–Cl": [110, 115], "Cl–V–N": [105, 106, 110]}, "zero_point_energy_eV": 2.369, "atoms_Å": "V 0.000 0.000 0.000; Cl -1.910 -0.994 -0.084; Cl 0.187 1.417 -1.628; Cl 1.595 -1.458 0.151; C -0.902 1.155 2.508; N 0.105 0.972 1.477; C 1.349 1.696 1.692; H -1.167 2.223 2.590; H -1.804 0.580 2.266; H -0.508 0.816 3.481; H 2.052 1.510 0.867; H 1.822 1.364 2.632; H 1.153 2.780 1.744"}}, {"species": "VCl3(NMe2)⁺", "spin": "singlet", "spins_relaxed": ["singlet", "triplet"], "electronic_energies_of_other_low_spins_over_this_one_eV": {"triplet": {"ωB97M-V": 0.43, "PBE0-D3(BJ)": 0.51, "r²SCAN-D4": 0.85, "B2GP-PLYP-D3(BJ)": 1.53}}, "starts_relaxed": {"by the learned potential": 40, "by DFT": 4}, "in_ωB97X-D3(BJ)": {"parts": [{"part": "V", "count": 1, "Hirshfeld_charge_e": 0.46}, {"part": "Cl", "count": 1, "distances_Å": {"V–Cl": 2.061}, "Hirshfeld_charge_e": 0.08}, {"part": "Cl", "count": 2, "distances_Å": {"V–Cl": 2.088}, "Hirshfeld_charge_e": 0.03}, {"part": "NMe2", "count": 1, "distances_Å": {"V–N": 1.727}, "Hirshfeld_charge_e": 0.41}], "angles_degrees": {"Cl–V–Cl": [110, 111], "Cl–V–N": [107, 110]}, "zero_point_energy_eV": 2.391, "atoms_Å": "V 0.000 0.000 0.000; Cl -1.819 -0.959 -0.139; Cl 0.290 1.298 -1.609; Cl 1.570 -1.374 0.081; C -0.932 1.141 2.490; N 0.073 0.949 1.442; C 1.343 1.667 1.624; H -1.171 2.214 2.552; H -1.840 0.570 2.266; H -0.506 0.805 3.448; H 2.037 1.471 0.795; H 1.805 1.327 2.565; H 1.132 2.747 1.665"}}, {"species": "VCl3(NMe2)⁻", "spin": "triplet", "⟨S²⟩_in_ωB97M-V": 2.01, "spins_relaxed": ["singlet", "triplet"], "electronic_energies_of_other_low_spins_over_this_one_eV": {"singlet": {"ωB97M-V": 0.52, "PBE0-D3(BJ)": 0.53, "r²SCAN-D4": 0.61, "B2GP-PLYP-D3(BJ)": 0.58, "note": "This is a mixture of spins (⟨S²⟩ is 0.99 in ωB97M-V), so the pure singlet's gap may differ much. It's probably about twice as large."}}, "starts_relaxed": {"by the learned potential": 24, "by DFT": 3}, "in_ωB97X-D3(BJ)": {"parts": [{"part": "V", "count": 1, "Hirshfeld_charge_e": 0.27, "Hirshfeld_spin": 1.83}, {"part": "Cl", "count": 2, "distances_Å": {"V–Cl": 2.275}, "Hirshfeld_charge_e": -0.34, "Hirshfeld_spin": 0.04}, {"part": "Cl", "count": 1, "distances_Å": {"V–Cl": 2.288}, "Hirshfeld_charge_e": -0.35, "Hirshfeld_spin": 0.06}, {"part": "NMe2", "count": 1, "distances_Å": {"V–N": 1.858}, "Hirshfeld_charge_e": -0.23, "Hirshfeld_spin": 0.02}], "angles_degrees": {"Cl–V–Cl": [108, 111, 112], "Cl–V–N": [106, 107, 113]}, "zero_point_energy_eV": 2.317, "atoms_Å": "V 0.000 0.000 0.000; Cl 0.329 -0.512 2.192; Cl -0.319 2.241 -0.309; Cl -1.837 -1.089 -0.821; C 2.615 0.301 -1.161; N 1.416 -0.501 -1.094; C 1.546 -1.787 -1.737; H 3.480 -0.200 -0.678; H 2.457 1.268 -0.658; H 2.899 0.516 -2.213; H 0.601 -2.345 -1.662; H 1.789 -1.673 -2.815; H 2.351 -2.401 -1.281"}}], "notes_on_the_results": {"doubts": ["ωB97M-V is 0.64 eV from CCSD(T) for the adiabatic ionisation energy (and over 0.35 eV for the vertical ionisation energy and 4 thresholds), so the main value is unsure.", "CCSD(T) is unsure, since its triples move it by 1.00 eV for the adiabatic ionisation energy (and over 0.6 eV for the adiabatic electron affinity, the vertical ionisation energy and 5 thresholds).", "The double hybrid lies 1.26 eV outside the other functionals' range for the adiabatic ionisation energy. Either side may be wrong, as where one determinant describes a species badly.", "In the reference determinant of CCSD(T), VCl3(NMe2) is a mixture of spins (⟨S²⟩ is 1.02, against 0.75 for a pure doublet), which makes CCSD(T) and B2GP-PLYP-D3(BJ) less sure.", "In ωB97M-V, VCl2(NMe2)⁺ is a mixture of spins (⟨S²⟩ is 0.98, against 0.75 for a pure doublet), and no energy is corrected for that.", "In ωB97M-V, VCl3(NMe2)⁺ at the neutral's structure is a mixture of spins (⟨S²⟩ is 0.16, against 0.00 for a pure singlet), and no energy is corrected for that.", "In ωB97M-V, VCl3(NMe2) at the anion's structure is a mixture of spins (⟨S²⟩ is 1.02, against 0.75 for a pure doublet), and no energy is corrected for that."]}, "run_times": ["ωB97X-D3(BJ) relaxations of a neutral species, with its vibrations, and its single points in four functionals and with spin–orbit coupling, and its ions at that structure, its Hartree–Fock orbitals and its dipole in small fields, in PySCF, 2 runs (12 to 13 atoms): 1,386 to 2,837 s each on 8 vCPUs (AMD EPYC).", "CCSD(T) in a quadruple-zeta basis, in PySCF, 6 runs (13 atoms): 1,495 to 12,849 s each on 32 vCPUs (AMD EPYC).", "search over the ions' shapes, conformers and spins, with the learned potential OrbMol-v2, 3 runs (9 to 13 atoms): 47 to 78 s each on 4 vCPUs (AMD EPYC).", "ωB97X-D3(BJ) relaxations of a cation, with its vibrations, and its single points in four functionals and with spin–orbit coupling, in PySCF, 2 runs (12 to 13 atoms): 1,531 to 1,663 s each on 8 vCPUs (AMD EPYC).", "ωB97X-D3(BJ) relaxations of an anion, with its vibrations, and its single points in four functionals and with spin–orbit coupling, in PySCF, 2 runs (12 to 13 atoms): 1,373 to 1,947 s each on 8 vCPUs (AMD EPYC).", "search over shapes, conformers and spins, with the learned potential OrbMol-v2 (12 atoms): 27 s on 4 vCPUs (AMD EPYC).", "CCSD(T) in a quadruple-zeta basis, in PySCF, 7 runs (4 to 12 atoms): 514 to 7,879 s each on 16 vCPUs (AMD EPYC, Intel Xeon).", "ωB97X-D3(BJ) relaxations of a neutral species, with its vibrations, and its single points in four functionals and with spin–orbit coupling, and its ions at that structure, its Hartree–Fock orbitals and its dipole in small fields, in PySCF, 2 runs (1 to 9 atoms): 20 to 333 s each on 4 vCPUs (AMD EPYC).", "CCSD(T) in a quadruple-zeta basis, in PySCF, 6 runs (1 to 9 atoms): 6 to 250 s each on 4 vCPUs (AMD EPYC, Intel Xeon).", "ωB97X-D3(BJ) relaxations of a cation, with its vibrations, and its single points in four functionals and with spin–orbit coupling, in PySCF, 2 runs (1 to 9 atoms): 14 to 185 s each on 4 vCPUs (AMD EPYC, Intel Xeon).", "ωB97X-D3(BJ) relaxations of an anion, with its vibrations, and its single points in four functionals and with spin–orbit coupling, in PySCF, 2 runs (1 to 9 atoms): 13 to 236 s each on 4 vCPUs (AMD EPYC).", "ωB97X-D3(BJ) relaxations of a neutral species, with its vibrations, and its single points in four functionals and with spin–orbit coupling, in PySCF (4 atoms): 409 s on 4 vCPUs (Intel Xeon).", "a repeat of two charges' ωB97M-V single points, for the orbital between them, in PySCF (13 atoms): 344 s on 8 vCPUs (AMD EPYC)."]}